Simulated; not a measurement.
{"formula": "Ba3Lu4O9", "space_group": "R32", "property": "core-level binding energy in X-ray photoemission", "of": {"line": "Ba 3d5/2"}, "method": {"name": "HSE06 without the valence electrons' spin–orbit coupling, with a core electron taken out of one atom in a supercell of 64 atoms, and the valence electrons relaxed (ΔSCF)", "program": "dft", "known_error": "In our tests without moments, this calculation in HSE06 put 15 measured lines of elements past Ti too low by 0.4 to 2.8 eV, and in our runs it put the 3d lines of Ba and Cs about 5 eV below estimates that add r²SCAN's shift to the metal's measured line, so only differences between one element's crystals should be set against measurements."}, "notes": ["The hole leaves the supercell charged. The DFT code adds 0.51 eV for its periodic images, with the electrons' permittivity of 4.0 to 4.1 that it gives in r²SCAN.", "Counted from the valence band's top, an energy tells as much of that top as of the atom's charge, and a spectrum that is counted from the Fermi level would lie higher.", "The sites of Ba are numbered as the structure lists them, and a value without a site is the mean over its atoms.", "The energies are the calculation's own, with no measured line to set their scale. In the supercell, the DFT code's search for a lower state of the electrons was off. Satellites, vibrations and surfaces are left out.", "The remaining notes are on the crystal's structure and ground state.", "The gap in r²SCAN is typically 20 to 30% too narrow, by our tests."], "structure": {"cell": {"a": 5.999, "c": 24.889}, "sites": [["Ba", "3a", 0, 0, 0], ["Ba", "6c", 0, 0, 0.4183], ["Lu", "6c", 0, 0, 0.157], ["Lu", "6c", 0, 0, 0.2819], ["O", "9d", 0.5498, 0, 0], ["O", "18f", 0.0121, 0.4611, 0.4436]], "relaxed_in": "r²SCAN", "starting_structure": "a calculated one from the Open Quantum Materials Database"}, "values": {"binding_energy_from_the_valence_band_top_eV": 773.73, "binding_energy_from_the_valence_band_top_by_site_eV": {"Ba1": 773.86, "Ba2": 773.67}, "counted_from": "the valence band's top"}, "ground_state": {"method": "r²SCAN", "program": "dft", "energy_above_hull_meV_per_atom": 8, "magnetic_order": "none"}, "notes_on_the_results": {"notes": ["The same calculation in plain r²SCAN gives a mean of 777.51 eV. Part of that difference is the core's own, and alike in all of the element's crystals.", "The remaining notes are on the crystal's structure and ground state.", "The crystal lies 8 meV per atom above another structure of this formula, one from the Materials Project in space group R3."]}, "run_times": {"this_property": ["HSE06 single point (16 atoms, 16 k-points): 17 s on 16 vCPUs (AMD EPYC).", "r²SCAN DFPT permittivity and Born charges with their ground state (16 atoms, 49 k-points, 49-point k-mesh for the density and further k-points of its own for the field's response): 16 s on 16 vCPUs (AMD EPYC).", "pydefect, image-charge correction: 2 s on 4 vCPUs (AMD EPYC).", "HSE06 ΔSCF core-level binding energy from a ground state and a spin-polarised core-hole run, 2 runs (64 atoms, 4 k-points): 18 to 22 min each on 16 vCPUs (AMD EPYC).", "r²SCAN single point (16 atoms, 16 k-points): 8 s on 4 vCPUs (AMD EPYC).", "r²SCAN ΔSCF core-level binding energy from a ground state and a spin-polarised core-hole run, 2 runs (64 atoms, 4 k-points): 58 to 59 s each on 16 vCPUs (AMD EPYC).", "Together these used 11 vCPU-hours."]}}